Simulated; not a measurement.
{"formula": "Zr5Si2As", "space_group": "I4/mcm", "property": "Bader charges", "method": {"name": "r²SCAN, with Bader's analysis of the density", "program": "our DFT code", "known_error": "In our tests on over 100 crystals, our DFT code's and VASP's mean charges of an element differed by 0.01 e in the median, and by about 0.3 e at most, in perchlorates, where our DFT code's match a calculation with all the electrons."}, "notes": ["Sites are numbered by element in the order of the structure's list, and are given only where an element's atoms differ by 0.05 e or more.", "A Bader charge is not an oxidation state: in a salt it's usually smaller, and in an alloy it also counts how the atoms share the space.", "Our own script averages the atoms' charges, and gives any maximum of the density on a bond between two like atoms of a non-metal or metalloid to those atoms.", "Electrons between the atoms, as in an electride, count as an atom's unless the density has a maximum there."], "values": {"mean_charges_e": {"Zr": 1.07, "Si": -1.75, "As": -1.86}, "charges_of_unlike_sites_e": {"Zr1": 1.03, "Zr2": 1.08}, "mean_basin_volumes_Å3": {"Zr": 16.8, "Si": 21.6, "As": 25.9}}, "structure": {"cell": {"a": 6.964, "c": 12.623}, "sites": [["Zr", "4c", 0, 0, 0], ["Zr", "16l", 0.1657, 0.6657, 0.1462], ["Si", "8h", 0.3717, 0.8717, 0], ["As", "4a", 0, 0, 0.25]], "relaxed_in": "r²SCAN", "starting_structure": "a calculated one from the Alexandria database"}, "ground_state": {"method": "r²SCAN", "program": "our DFT code", "energy_above_hull_meV_per_atom": 21, "magnetic_order": "none"}, "run_times": {"this_property": ["Our DFT code, r²SCAN single point with Bader charges (16 atoms, 288 k-points): 42 s on 4 vCPUs (AMD EPYC)."]}}